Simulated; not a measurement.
{"formula": "Cd2TeSe", "space_group": "R3m", "property": "effective masses", "method": {"name": "r²SCAN+rVV10 without spin–orbit coupling or phonons, as the bare bands' conductivity masses, averaged over each edge's carriers at 300 K", "program": "The DFT code and BoltzTraP2 26.3.1", "known_error": "In our tests against HSE06 with spin–orbit coupling, r²SCAN's mean masses were 8% off for the electrons of 12 semiconductors and 13% off for the holes of nine, which were mostly too light."}, "notes": ["A carrier's mass is the harmonic mean over directions.", "The distance to the next band is the least at one k-point, among the states within 0.1 eV of the edge.", "Spin–orbit coupling on its heavy atoms can change the masses markedly.", "Spin–orbit coupling splits a degenerate valence top, and can make the holes' density-of-states mass lighter.", "The remaining notes are on the crystal's structure and ground state.", "Without spin–orbit coupling, a narrow gap in r²SCAN+rVV10 of a compound of Sb, Te, Hg or Tl can be too wide as well as too narrow.", "With spin–orbit coupling a gap in r²SCAN+rVV10 is usually too narrow, so it needn't be nearer the real one than the gap without."], "structure": {"cell": {"a": 4.462, "c": 21.862}, "sites": [["Cd", "3a", 0, 0, 0], ["Cd", "3a", 0, 0, 0.4894], ["Te", "3a", 0, 0, 0.6184], ["Se", "3a", 0, 0, 0.1207]], "relaxed_in": "r²SCAN+rVV10", "starting_structure": "a calculated one from the Alexandria database"}, "values": {"electron_mass_mₑ": 0.1, "electron_masses_by_direction_mₑ": {"in the ab plane": 0.1, "along c": 0.1}, "electron_density_of_states_mass_mₑ": 0.093, "effective_density_of_conduction_states_at_300_K_per_cm3": 7.1e+17, "conduction_bottom_at": "Γ", "distance_to_the_next_conduction_band_eV": 1.85, "hole_mass_mₑ": 0.56, "hole_masses_by_direction_mₑ": {"in the ab plane": 0.4, "along c": 2.3}, "hole_density_of_states_mass_mₑ": 1.3, "effective_density_of_valence_states_at_300_K_per_cm3": 3.7e+19, "valence_top_at": "Γ", "distance_to_the_next_valence_band_eV": 0.0}, "ground_state": {"method": "r²SCAN+rVV10", "program": "dft", "energy_above_hull_meV_per_atom": 19, "magnetic_order": "none"}, "notes_on_the_results": {"notes": ["Two bands meet at the valence top."]}, "run_times": {"this_property": ["r²SCAN+rVV10 single point with band energies, 4 runs (4 atoms, 196 k-points): from 9 s (bands at 58 k-points) to 13 s (bands at 248 k-points) on 4 vCPUs (AMD EPYC), summing to 46 s.", "r²SCAN+rVV10 single point with band energies, 2 runs (4 atoms, 196 k-points, bands at 320 k-points): 7 to 8 s each on 16 vCPUs (AMD EPYC).", "BoltzTraP2, band interpolation and Boltzmann transport (4 atoms, 4 bands, 605 irreducible k-points): 29 s on 4 vCPUs (AMD EPYC).", "Together these used 9.0 vCPU-minutes."]}}